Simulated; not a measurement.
{"formula": "ScIrGa", "space_group": "P-62m", "property": "electric field gradients and quadrupole couplings", "method": {"name": "r²SCAN", "program": "dft", "known_error": "These runs use's own PAW data, which differ from the ground state's."}, "notes": ["The gradients are for atoms at rest. Vzz is the tensor's principal value of largest size. A coupling is the size of eQVzz/h, for the isotope's tabulated quadrupole moment Q (Stone, IAEA, INDC(NDS)-0833, 2021). A site's number counts its element's sites in the structure's order.", "Spin–orbit coupling is left out, which can move the gradients at and beside Ir. In our tests it moved some heavy elements' by next to nothing, and Bi's in Bi₂Se₃ by over half."], "caution": "Some of these results are doubtful; see the notes after them.", "values": {"sites": {"Sc": {"Vzz_1e21_V_per_m2": 1.11, "asymmetry": 0.83, "isotope": "45Sc", "quadrupole_coupling_size_MHz": 5.88, "highest_NQR_line_MHz": 1.17}, "Ir1": {"Vzz_1e21_V_per_m2": 24.2, "asymmetry": 0.0, "Vzz_axis": "along c", "isotope": "191Ir", "quadrupole_coupling_size_MHz": 477, "highest_NQR_line_MHz": 239}, "Ir2": {"Vzz_1e21_V_per_m2": 26.9, "asymmetry": 0.0, "Vzz_axis": "along c", "isotope": "191Ir", "quadrupole_coupling_size_MHz": 530, "highest_NQR_line_MHz": 265}, "Ga": {"Vzz_1e21_V_per_m2": -2.16, "asymmetry": 0.03, "isotope": "69Ga", "quadrupole_coupling_size_MHz": 8.94, "highest_NQR_line_MHz": 4.47}}}, "structure": {"cell": {"a": 6.98, "c": 3.619}, "sites": [["Sc", "3f", 0.4026, 0, 0], ["Ir", "1a", 0, 0, 0], ["Ir", "2d", "1/3", "2/3", 0.5], ["Ga", "3g", 0.7392, 0, 0.5]], "relaxed_in": "r²SCAN", "starting_structure": "a calculated one from the Alexandria database"}, "ground_state": {"method": "r²SCAN", "program": "dft", "energy_above_hull_meV_per_atom": 29, "magnetic_order": "none"}, "notes_on_the_results": {"notes": ["By Löwdin's projections in the DFT code, Ir1's d orbitals hold 8.15 electrons, and dxy + dx²−y² − (dxz + dyz)/2 − dz² is +0.09, with z along the axis of Vzz; Ir2's d orbitals hold 8.21 electrons, and dxy + dx²−y² − (dxz + dyz)/2 − dz² is −0.07, with z along the axis of Vzz. These counts move charge from anions to cations, so they compare only between sites with like neighbours, and to about 0.03 electron. A positive imbalance makes Vzz more positive, but uneven p orbitals, which aren't counted, often outweigh it.", "The gradient at Ir1 and Ir2 is less sure than the known error says.", "At Sc and Ga, a coarser mesh of k-points may change the gradient by up to a quarter, or by 0.04 × 10²¹ V/m² where it is small.", "Where the asymmetry is near 1, Vzz's sign and axis say little.", "The remaining notes are on the crystal's structure and ground state.", "Another structure of this formula, one built by analogy with a form of YIrGa, in space group Pnma, lies 20 meV per atom below the crystal."]}, "run_times": {"this_property": ["r²SCAN single point with electric field gradients (9 atoms, 3,312 k-points): 82 s on 4 vCPUs (Intel Xeon).", "r²SCAN single point with electric field gradients on a coarser k-mesh as a check (9 atoms, 1,458 k-points): 33 s on 4 vCPUs (Intel Xeon).", "r²SCAN single point (9 atoms, 686 k-points): 31 s on 4 vCPUs (AMD EPYC).", "Together these used 9.7 vCPU-minutes."]}}